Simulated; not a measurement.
{"material": "amorphous SiO₂/largely crystalline HfO₂ with an oxide layer of Sn, at 10.9×10¹⁴ cations/cm²", "family": "thinner and thicker dipole layers between amorphous silica and largely crystalline hafnia", "design": {"dopant": "Sn", "codopant": null, "share": 50, "cations": 12}, "added_cations_1e14_per_cm2": {"Sn": 10.88}, "method": "Learned potentials made this structure. NEP89 quenched the two films, and PET-MAD relaxed them, and then, with every mass set to 25 u, melted the middle of the stack at 5000 K, held it at 3200 K for 4.5 ps, cooled it to 1400 K in 9 ps and then to 100 K, and relaxed it. r²SCAN at 500 eV (PAW, Γ point, dipole correction) then relaxed it for up to 12 steps, towards 0.12 eV/Å. Atoms tagged 0 stayed where the potentials put them, and those tagged 2 moved as one body. The undoped stacks' and crystalline oxides' values were calculated beforehand in the DFT code, with the same PAW files. A threshold shift is the vacuum step of a blank, which is the same stack with a layer of HfO₂, less this stack's. The blank's layer has as many cations as this one. What HSE06 adds to the blank is taken from a blank with eight. No cell was tested for whether bonds still join the silica to the hafnia.", "check_against_measurements": "At this dose the method failed its check. With La, Al and Y, mean shifts from the blank were 0.37 V off, where predicting no shift gives 0.29, though the three came out in the measured order. From the stack with no layer, which wasn't the check's zero, they were 0.20 V off. The measured values were interpolated or scaled from other doses, and the other elements and quantities are unchecked at this one. No measured shift was compared for Sn.", "limits": "There is no silicon channel, gate metal or fixed charge, and the layer was put at the interface by hand. The potentials have no explicit long-range electrostatics. PET-MAD's energies favour large dipoles more than r²SCAN's do, so it probably exaggerates differences between layers. The slab's free faces can set its gap. The melt's height is fixed by an assumed volume for each oxide, which the added thickness mostly repeats.", "note": "This is one small glass. Its step scatters from glass to glass by 0.6 to 1.2 V, depending on the layer, so only the mean of many is a prediction. A state's shares are as the DFT code divides it among the atoms, and another division would give other shares.", "zero_of_the_shifts": "The blank only adds HfO₂ to HfO₂, which should shift nothing, yet its vacuum step lies 0.41 ± 0.05 V from that of the stack with no layer, for an unknown cause. So the zero of these shifts is unsure by about that much, and those from the blank were mostly more negative than the measured ones.", "threshold_shift_of_all_cells_V": {"mean": 0.073, "standard_error": 0.07, "cells": 122, "mean_from_the_stack_with_no_layer": 0.473}, "r2SCAN": {"vacuum_step_hafnia_less_silica_eV": -2.372, "slab_gap_eV": 2.322, "highest_filled_state_shares": {"O": 0.96, "Si": 0.01, "Hf": 0.0, "Sn": 0.03}, "lowest_empty_state_shares": {"O": 0.6, "Si": 0.02, "Hf": 0.04, "Sn": 0.35}, "threshold_shift_V": 0.764, "largest_force_left_eV_per_angstrom": 0.112, "dopants": {"Sn": {"effective_coordination_number": 5.0, "oxygen_bond_angstrom": 2.028, "share_of_its_oxygens_on_Si": 0.33, "share_of_its_oxygens_on_Hf": 0.41}}, "Si_O_Si_bridges": 41, "oxygens_on_one_Si": 14, "O_O_bonds": 0}, "structure_from_the_learned_potentials": {"cell_angstrom": [10.5, 10.5, 31.0], "elements": "O Si O O O O Si O O O Si O O O Si O O Si O Si O Si O O O Si O Si Si O Si Si O O O O Si O O O O O Si O O O O O Si Si Si Si O O O O O O O O Si O O Si Si Si O O Si O Si O Hf O O O Hf Hf Hf O O O Hf Hf O O O Hf Hf O O Hf O O O O Hf O O Hf Hf Hf O O O O O O Hf O Hf O O O O O Hf O Hf Hf O Hf O Hf O O O O O O Hf O Hf O O O O O Hf Hf O O O O O O Sn O O O Sn Sn O Sn Sn O O O O O O O O Sn Sn O O O O O O Sn O Sn Sn O O Sn O Sn", "tags": "101011110110010110111010100010111101110000100001001010100100000101101100222222211122122112121111122112221122211121212121212121212211221212111211111111111111111111111111111111111111", "positions_angstrom": [[9.037, 2.64, 12.951], [9.276, 6.598, 8.902], [2.59, 8.276, 10.891], [2.996, 5.014, 5.185], [0.084, 1.746, 14.902], [8.412, 0.514, 14.185], [1.792, 4.569, 14.839], [8.474, 8.279, 13.536], [1.563, 6.036, 6.916], [8.476, 6.083, 10.262], [0.233, 0.759, 10.958], [9.256, 2.443, 7.469], [2.486, 1.594, 8.909], [8.001, 9.738, 10.627], [8.118, 1.306, 7.358], [0.634, 7.876, 12.643], [4.053, 3.808, 12.783], [5.619, 5.34, 8.456], [1.002, 10.135, 10.09], [2.609, 9.796, 10.327], [6.584, 2.288, 13.974], [3.418, 9.474, 7.439], [5.877, 4.168, 18.418], [8.483, 7.932, 8.383], [7.078, 1.649, 11.416], [4.455, 5.193, 5.888], [5.246, 6.572, 5.525], [1.819, 4.564, 6.252], [9.726, 1.318, 13.639], [4.248, 5.209, 7.545], [7.286, 1.161, 15.146], [1.72, 2.86, 9.769], [2.543, 3.176, 15.419], [10.226, 6.524, 14.553], [0.328, 7.123, 8.848], [6.68, 6.778, 12.022], [10.101, 8.006, 13.9], [2.562, 4.015, 10.587], [0.644, 3.569, 8.756], [4.739, 2.2, 7.602], [10.146, 8.079, 6.474], [4.772, 8.794, 6.863], [2.242, 7.65, 12.338], [6.522, 4.073, 7.936], [7.016, 1.912, 6.324], [3.622, 9.763, 9.041], [6.17, 6.789, 7.983], [2.996, 0.313, 11.532], [5.922, 2.996, 6.846], [5.887, 7.631, 6.61], [7.863, 0.809, 10.241], [8.675, 8.676, 6.958], [0.523, 4.396, 15.923], [8.685, 10.321, 7.006], [1.041, 2.146, 11.025], [0.257, 4.085, 6.149], [2.465, 3.141, 6.773], [0.008, 9.181, 14.95], [2.119, 8.528, 7.292], [7.323, 1.287, 8.773], [10.026, 3.853, 7.602], [3.101, 0.407, 6.706], [5.366, 3.873, 5.586], [7.094, 5.584, 11.046], [0.922, 7.451, 7.355], [7.478, 2.748, 12.539], [7.24, 4.236, 11.972], [9.201, 5.213, 8.003], [2.717, 4.52, 12.152], [5.813, 5.31, 10.05], [3.167, 1.871, 7.454], [7.318, 8.254, 6.12], [9.773, 2.418, 24.286], [8.418, 9.422, 25.746], [3.167, 5.918, 25.756], [8.418, 5.917, 25.748], [9.786, 5.917, 24.279], [7.116, 4.165, 25.385], [9.785, 9.419, 24.277], [9.27, 6.018, 22.006], [9.714, 2.489, 22.061], [9.524, 9.569, 17.883], [1.871, 7.667, 25.386], [7.123, 7.668, 25.377], [9.307, 7.913, 20.076], [8.359, 0.682, 23.796], [5.968, 2.42, 25.814], [0.907, 2.327, 16.598], [8.177, 7.915, 21.798], [3.109, 4.16, 23.805], [1.253, 7.301, 20.7], [1.863, 0.67, 25.393], [4.213, 0.852, 14.31], [4.413, 9.343, 22.128], [10.171, 0.678, 20.329], [4.259, 1.691, 17.512], [5.664, 9.185, 20.282], [0.715, 2.418, 25.815], [5.638, 4.165, 24.001], [8.216, 0.779, 17.972], [2.994, 3.968, 21.618], [4.533, 5.918, 24.283], [0.39, 4.165, 24.003], [5.978, 5.923, 25.806], [1.791, 0.469, 16.629], [4.178, 0.103, 19.852], [3.122, 7.67, 23.802], [5.637, 0.672, 24.001], [4.521, 2.419, 24.292], [7.118, 2.305, 22.054], [3.292, 0.679, 21.647], [3.813, 5.886, 22.088], [5.979, 9.416, 25.807], [4.084, 5.735, 17.665], [5.648, 7.67, 23.989], [6.478, 4.931, 21.197], [7.116, 0.671, 25.385], [4.219, 2.404, 22.2], [4.533, 9.42, 24.285], [0.434, 9.341, 20.358], [3.159, 2.421, 25.774], [3.036, 7.725, 21.626], [8.36, 4.159, 23.797], [8.061, 3.953, 21.71], [0.726, 5.921, 25.81], [9.6, 9.399, 22.152], [3.167, 9.421, 25.757], [1.184, 4.462, 20.817], [0.389, 0.672, 24.002], [3.108, 0.682, 23.807], [5.443, 5.782, 19.797], [9.999, 1.948, 18.02], [1.865, 4.165, 25.392], [8.41, 2.42, 25.765], [1.852, 3.089, 18.303], [0.4, 7.669, 23.993], [7.733, 1.382, 19.702], [8.373, 7.67, 23.792], [8.376, 0.868, 21.583], [0.295, 2.624, 19.963], [7.092, 9.71, 21.619], [0.725, 9.415, 25.809], [9.298, 4.126, 19.993], [2.0, 2.065, 20.993], [5.992, 9.161, 13.672], [1.527, 7.486, 16.811], [0.721, 9.26, 16.79], [1.652, 9.61, 18.764], [9.41, 1.247, 10.175], [2.77, 5.813, 15.038], [3.917, 3.595, 17.968], [8.231, 7.887, 18.328], [5.0, 3.841, 15.96], [3.466, 7.149, 16.365], [3.353, 0.017, 17.947], [7.952, 4.832, 15.937], [7.706, 1.998, 16.448], [3.1, 8.442, 13.497], [3.901, 4.314, 19.929], [6.628, 7.411, 20.694], [4.245, 7.654, 20.031], [8.356, 7.631, 16.334], [7.002, 9.462, 18.716], [4.216, 9.995, 12.864], [6.222, 5.269, 16.741], [1.515, 4.232, 13.269], [5.336, 9.552, 11.297], [1.921, 9.613, 21.633], [10.414, 0.382, 12.513], [5.567, 6.968, 15.695], [6.84, 10.29, 16.004], [10.372, 5.882, 20.214], [4.085, 8.941, 17.031], [4.352, 2.776, 14.431], [6.983, 8.698, 11.936], [6.748, 6.535, 18.32], [2.752, 6.127, 12.141], [6.949, 8.421, 15.174], [9.76, 6.338, 18.204], [9.595, 5.816, 16.237]]}, "structure_after_r2SCAN": {"cell_angstrom": [10.5, 10.5, 31.0], "elements": "O Si O O O O Si O O O Si O O O Si O O Si O Si O Si O O O Si O Si Si O Si Si O O O O Si O O O O O Si O O O O O Si Si Si Si O O O O O O O O Si O O Si Si Si O O Si O Si O Hf O O O Hf Hf Hf O O O Hf Hf O O O Hf Hf O O Hf O O O O Hf O O Hf Hf Hf O O O O O O Hf O Hf O O O O O Hf O Hf Hf O Hf O Hf O O O O O O Hf O Hf O O O O O Hf Hf O O O O O O Sn O O O Sn Sn O Sn Sn O O O O O O O O Sn Sn O O O O O O Sn O Sn Sn O O Sn O Sn", "tags": "101011110110010110111010100010111101110000100001001010100100000101101100222222211122122112121111122112221122211121212121212121212211221212111211111111111111111111111111111111111111", "positions_angstrom": [[9.173, 2.59, 12.856], [9.276, 6.598, 8.902], [2.717, 8.211, 10.824], [2.996, 5.014, 5.185], [0.249, 1.613, 14.738], [8.537, 0.428, 14.035], [2.02, 4.444, 14.659], [8.632, 8.176, 13.382], [1.563, 6.036, 6.916], [8.48, 6.101, 10.265], [0.291, 0.718, 10.849], [9.256, 2.443, 7.469], [2.486, 1.594, 8.909], [8.075, 9.702, 10.569], [8.118, 1.306, 7.358], [0.785, 7.774, 12.471], [4.241, 3.705, 12.6], [5.619, 5.34, 8.456], [1.066, 10.078, 10.023], [2.648, 9.744, 10.321], [6.741, 2.214, 13.905], [3.418, 9.474, 7.439], [6.182, 4.036, 18.159], [8.483, 7.932, 8.383], [7.172, 1.6, 11.386], [4.455, 5.193, 5.888], [5.246, 6.572, 5.525], [1.819, 4.564, 6.252], [9.842, 1.234, 13.496], [4.248, 5.209, 7.545], [7.457, 1.067, 15.046], [1.735, 2.847, 9.727], [2.774, 3.042, 15.191], [10.438, 6.402, 14.336], [0.328, 7.123, 8.848], [6.704, 6.722, 12.043], [10.257, 7.897, 13.721], [2.666, 3.966, 10.464], [0.644, 3.569, 8.756], [4.739, 2.2, 7.602], [10.146, 8.079, 6.474], [4.772, 8.794, 6.863], [2.395, 7.539, 12.246], [6.522, 4.073, 7.936], [7.016, 1.912, 6.324], [3.622, 9.763, 9.041], [6.17, 6.789, 7.983], [3.034, 0.222, 11.557], [5.922, 2.996, 6.846], [5.887, 7.631, 6.61], [7.922, 0.771, 10.191], [8.675, 8.676, 6.958], [0.767, 4.26, 15.738], [8.685, 10.321, 7.006], [1.076, 2.116, 10.986], [0.257, 4.085, 6.149], [2.465, 3.141, 6.773], [0.185, 9.072, 14.759], [2.119, 8.528, 7.292], [7.323, 1.287, 8.773], [10.026, 3.853, 7.602], [3.101, 0.407, 6.706], [5.366, 3.873, 5.586], [7.116, 5.547, 11.038], [0.922, 7.451, 7.355], [7.611, 2.708, 12.473], [7.326, 4.196, 11.942], [9.201, 5.213, 8.003], [2.899, 4.444, 12.008], [5.827, 5.291, 10.055], [3.167, 1.871, 7.454], [7.318, 8.254, 6.12], [10.194, 2.244, 23.99], [8.839, 9.248, 25.45], [3.588, 5.744, 25.46], [8.839, 5.744, 25.452], [10.207, 5.743, 23.983], [7.538, 3.992, 25.089], [10.207, 9.246, 23.981], [9.689, 5.843, 21.724], [10.122, 2.322, 21.77], [9.876, 9.391, 17.667], [2.292, 7.494, 25.09], [7.544, 7.495, 25.081], [9.681, 7.724, 19.808], [8.78, 0.508, 23.5], [6.389, 2.246, 25.518], [1.194, 2.164, 16.357], [8.558, 7.74, 21.52], [3.531, 3.987, 23.509], [1.644, 7.123, 20.385], [2.284, 0.496, 25.097], [4.412, 0.748, 14.206], [4.81, 9.182, 21.836], [10.538, 0.503, 20.061], [4.557, 1.583, 17.252], [6.043, 9.029, 20.026], [1.137, 2.244, 25.52], [6.06, 3.992, 23.705], [8.539, 0.604, 17.755], [3.373, 3.785, 21.351], [4.955, 5.745, 23.988], [0.811, 3.992, 23.707], [6.399, 5.75, 25.51], [2.117, 0.334, 16.325], [4.57, -0.055, 19.546], [3.543, 7.497, 23.506], [6.058, 0.498, 23.705], [4.942, 2.246, 23.997], [7.534, 2.145, 21.82], [3.683, 0.514, 21.338], [4.243, 5.721, 21.771], [6.4, 9.243, 25.511], [4.346, 5.626, 17.446], [6.07, 7.496, 23.694], [6.903, 4.763, 20.897], [7.537, 0.497, 25.089], [4.615, 2.224, 21.907], [4.954, 9.246, 23.989], [0.807, 9.175, 20.068], [3.58, 2.247, 25.478], [3.42, 7.561, 21.328], [8.781, 3.986, 23.501], [8.469, 3.78, 21.421], [1.147, 5.748, 25.514], [10.006, 9.211, 21.869], [3.588, 9.248, 25.462], [1.563, 4.301, 20.566], [0.811, 0.499, 23.706], [3.53, 0.508, 23.511], [5.785, 5.626, 19.567], [10.326, 1.754, 17.787], [2.286, 3.992, 25.096], [8.831, 2.246, 25.469], [2.165, 2.949, 18.058], [0.821, 7.495, 23.697], [8.04, 1.196, 19.473], [8.794, 7.497, 23.496], [8.759, 0.693, 21.312], [0.685, 2.453, 19.681], [7.496, 9.53, 21.353], [1.147, 9.242, 25.513], [9.698, 3.954, 19.686], [2.405, 1.898, 20.688], [6.158, 9.148, 13.577], [1.848, 7.386, 16.578], [1.036, 9.143, 16.525], [2.023, 9.511, 18.494], [9.469, 1.196, 10.066], [3.015, 5.668, 14.838], [4.217, 3.486, 17.704], [8.579, 7.716, 18.083], [5.213, 3.754, 15.741], [3.76, 7.021, 16.108], [3.704, -0.118, 17.64], [8.178, 4.672, 15.646], [7.939, 1.902, 16.324], [3.241, 8.301, 13.447], [4.249, 4.148, 19.666], [6.974, 7.249, 20.46], [4.605, 7.521, 19.737], [8.599, 7.486, 16.103], [7.369, 9.284, 18.474], [4.324, 9.87, 12.796], [6.488, 5.146, 16.495], [1.695, 4.135, 13.101], [5.396, 9.442, 11.195], [2.316, 9.439, 21.328], [10.475, 0.273, 12.376], [5.831, 6.826, 15.448], [7.08, 10.176, 15.902], [10.759, 5.706, 19.923], [4.427, 8.826, 16.694], [4.573, 2.667, 14.229], [7.06, 8.622, 11.822], [7.071, 6.389, 18.083], [2.965, 6.046, 12.029], [7.168, 8.326, 15.005], [10.067, 6.156, 17.931], [9.81, 5.642, 15.983]]}, "run_times": ["melt and quench of 2 cells with the learned potential PET-MAD, 64 runs (180 atoms): 2,368 to 6,278 s each on 4 vCPUs (AMD EPYC, Intel Xeon).", "r²SCAN relaxation, 126 runs (180 atoms): 95 to 953 s each on 16 vCPUs (AMD EPYC, Intel Xeon).", "HSE06 single point, 4 runs (180 atoms): 495 to 912 s each on 16 vCPUs (AMD EPYC, Intel Xeon)."]}